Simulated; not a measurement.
{"formula": "WFe14Si", "space_group": "Cmmm", "property": "plasma frequency and Fermi velocity", "method": {"name": "r²SCAN", "program": "The DFT code and BoltzTraP2 26.3.1", "known_error": "In our tests on 28 metals, its plasma frequencies missed the measured ones by 13% in the median and were mostly too high, most of all in the magnets Fe and FeSn, at 1.7 and 2.6 times the measured."}, "notes": ["BoltzTraP2 interpolated the bands from 1281 irreducible k-points. The sums over the Fermi surface are at 300 K, without spin–orbit coupling. The plasma frequency is Drude's, unscreened. All electrons are taken to have one mean free path λ, which isn't calculated. Correlations that make electrons heavier are left out.", "These are the figures of the magnetic order that is given, and can change much with that order.", "The remaining notes are on the crystal's structure and ground state.", "r²SCAN puts the magnetic metals Cr, Fe and Co too low in energy beside many of their compounds, so one that has been made can seem unstable, most of all where that element is among its competing phases.", "r²SCAN can give a metal moments that are too large, or that the real one lacks, and can choose the wrong order."], "structure": {"cell": {"a": 5.773, "b": 8.104, "c": 8.102}, "sites": [["W", "2a", 0, 0, 0], ["Fe", "2c", 0.5, 0, 0.5], ["Fe", "2d", 0, 0, 0.5], ["Fe", "4e", 0.25, 0.25, 0], ["Fe", "4f", 0.25, 0.25, 0.5], ["Fe", "8n", 0, 0.2523, 0.2486], ["Fe", "8o", 0.2517, 0, 0.2547], ["Si", "2b", 0.5, 0, 0]], "relaxed_in": "r²SCAN", "starting_structure": "a calculated one from the Alexandria database"}, "values": {"plasma_frequency_eV": 3.46, "rms_fermi_velocity_1e5_m_per_s": 3.02, "resistivity_times_mean_free_path_1e-16_ohm_m2": 14.5, "lowest_plasma_frequency_eV": 2.58, "highest_plasma_frequency_eV": 3.93, "resistivity_times_mean_free_path_along_best_axis_1e-16_ohm_m2": 12.0, "resistivity_times_mean_free_path_along_worst_axis_1e-16_ohm_m2": 22.0, "spin_polarisation_of_current_percent": 34}, "ground_state": {"method": "r²SCAN", "program": "dft", "energy_above_hull_meV_per_atom": 57, "magnetic_order": "ferrimagnetic"}, "notes_on_the_results": {"notes": ["The plasma frequency is 3.93 eV along b, 3.72 along a and 2.58 along c, with a root mean square of 3.46.", "The resistivity times λ is 12.0 × 10⁻¹⁶ Ω m² along a, 12.8 along b and 22.0 along c, with a harmonic mean of 14.5.", "The mean plasma frequency is 2.84 eV for the majority spin and 1.99 eV for the minority spin, which add in squares. In these sums the two spins have 0.20 and 0.40 states per eV and atom, with root-mean-square velocities of 4.28 and 2.13 × 10⁵ m/s. With one relaxation time, the current's spin polarisation is 34%, in favour of the majority spin."]}, "run_times": {"this_property": ["r²SCAN single point with band energies, 15 runs (16 atoms, 1,024 k-points, spin-polarised): from 47 s (bands at 256 k-points) to 2.3 min (bands at 78 k-points) on 16 vCPUs, summing to 20 min.", "BoltzTraP2, band interpolation and Boltzmann transport, 4 runs (16 atoms, 26 bands): from 7 s (193 irreducible k-points) to 17 s (1,281 irreducible k-points) on 4 vCPUs (AMD EPYC), summing to 44 s.", "Together these used 5.3 vCPU-hours."]}}